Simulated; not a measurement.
{"formula": "Y6HfS8", "space_group": "Fm-3m", "property": "electric field gradients and quadrupole couplings", "method": {"name": "r²SCAN", "program": "dft", "known_error": "In our tests on 74 crystals, 83 quadrupole couplings of various elements lay typically 10% from the measured ones, and within 25% four times in five, though small ones can be far off."}, "notes": ["The gradients are for atoms at rest. Vzz is the tensor's principal value of largest size. A coupling is the size of eQVzz/h, for the isotope's tabulated quadrupole moment Q (Stone, IAEA, INDC(NDS)-0833, 2021). A site's number counts its element's sites in the structure's order.", "Spin–orbit coupling is left out, which can move the gradients at and beside Hf. In our tests it moved some heavy elements' by next to nothing, and Bi's in Bi₂Se₃ by over half."], "caution": "Some of these results are doubtful; see the notes after them.", "structure": {"cell": {"a": 10.953}, "sites": [["Y", "24d", 0, 0.25, 0.25], ["Hf", "4a", 0, 0, 0], ["S", "8c", 0.25, 0.25, 0.25], ["S", "24e", 0.2416, 0, 0]], "relaxed_in": "r²SCAN", "starting_structure": "a calculated one from the Alexandria database"}, "values": {"sites": {"Y": {"Vzz_1e21_V_per_m2": -0.49, "asymmetry": 0.34}, "Hf": {"Vzz_1e21_V_per_m2": 0.0}, "S1": {"Vzz_1e21_V_per_m2": 0.0}, "S2": {"Vzz_1e21_V_per_m2": 0.92, "asymmetry": 0.0, "Vzz_axis": "along ⟨100⟩ (towards a neighbouring Hf)", "isotope": "33S", "quadrupole_coupling_size_MHz": 1.54, "highest_NQR_line_MHz": 0.769}}}, "ground_state": {"method": "r²SCAN", "program": "dft", "energy_above_hull_meV_per_atom": 50, "magnetic_order": "none"}, "notes_on_the_results": {"notes": ["By Löwdin's projections, S2's p orbital along the axis of Vzz holds 1.58 electrons, and the two across it 1.58 each on average. These counts move charge from anions to cations, so they compare only between sites with like neighbours, and to about 0.03 electron. In our tests an imbalance of under 0.2 electron followed the gradient poorly.", "At Y, a coarser mesh of k-points may change the gradient by up to a quarter, or by 0.04 × 10²¹ V/m² where it is small."]}, "run_times": {"this_property": ["r²SCAN single point with electric field gradients (15 atoms, 9×9×9 k-mesh): 7 s on 16 vCPUs (AMD EPYC).", "r²SCAN single point with electric field gradients (15 atoms, 7×7×7 k-mesh): 16 s on 4 vCPUs (Intel Xeon).", "r²SCAN single point (15 atoms, 8×8×8 k-mesh): 28 s on 4 vCPUs (AMD EPYC).", "Together these used 4.8 vCPU-minutes."]}}